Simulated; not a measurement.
{"formula": "NbFe4Pt", "space_group": "F-43m", "property": "orbital make-up of the electronic states", "method": {"name": "r²SCAN, with Löwdin's projections of the states", "program": "our DFT code", "known_error": "In our tests on 61 crystals, our DFT code and VASP agreed within 0.05 eV on a centre and 1 point on a share nine times in ten, but another choice of orbitals often changes a share by 10 to 60% of itself, and typically moves a centre by 0.1 eV, or by 0.3 for an early metal's d and 0.7 for a metal's p."}, "notes": ["Our DFT code projects the states on free atoms' orbitals, made orthogonal by Löwdin's method, and our own script averages over energy, so counts and shares are approximate.", "A shell's centre is the mean energy of the middle 80% of its filled states, over all its element's atoms, and its marks are the means around their 10% and 90% points. Its count includes its share of the bonds, so a formally empty shell has one too.", "Energies are from the Fermi level, and states are counted down to −12 eV, or −17 for Nb 4d. A shell may have gaps between its marks, so its centre is a mean and needn't be a level. Weight in a distant band can pull a mark far out, and the centre too.", "Densities of states are of both spins, and are converged to about 5%, except beside narrow peaks and in dips. Those at the Fermi level are averaged over about 0.1 eV, so beside a steep edge they take in its tail.", "The rest of the states lies in shells that aren't named, such as most elements' outer s, or in no orbital, as between the atoms. Most metals' empty p shells aren't projected on, so their neighbours' counts and shares take in part of that weight.", "These states are calculated without spin–orbit coupling, which would split Pt 5d.", "The remaining notes are on the crystal's structure and ground state.", "r²SCAN puts the magnetic metals Cr, Fe and Co too low in energy beside many of their compounds, so one that has been made can seem unstable, most of all where that element is among its competing phases.", "r²SCAN can give a metal moments that are too large, or that the real one lacks, and can choose the wrong order."], "structure": {"cell": {"a": 6.804}, "sites": [["Nb", "4a", 0, 0, 0], ["Fe", "16e", 0.6258, 0.6258, 0.6258], ["Pt", "4c", 0.25, 0.25, 0.25]], "relaxed_in": "r²SCAN", "starting_structure": "a calculated one from the Open Quantum Materials Database"}, "values": {"filled_shells": {"Nb 4d": {"electrons_per_atom": 4.3, "centre_eV": -2.74, "lower_mark_eV": -5.5, "upper_mark_eV": -0.5}, "Fe 3d": {"electrons_per_atom": 6.8, "centre_eV": -2.62, "lower_mark_eV": -4.8, "upper_mark_eV": -0.8}, "Pt 5d": {"electrons_per_atom": 8.9, "centre_eV": -3.79, "lower_mark_eV": -5.3, "upper_mark_eV": -1.4}}, "states_at_the_fermi_level_per_eV_per_atom": 0.35, "mean_states_per_eV_per_atom_in_ranges_from_the_fermi_level": {"−1.5 to 0 eV": 1.01, "−0.3 to 0 eV": 0.71, "0 to 0.3 eV": 0.71, "0 to 1.5 eV": 0.68}, "shares_at_the_fermi_level_percent": {"Fe 3d": 53, "Nb 4d": 25, "Pt 5d": 6, "the rest": 16}, "states_at_the_fermi_level_per_eV_per_atom_of_its_element": {"Nb 4d": 0.53, "Fe 3d": 0.28, "Pt 5d": 0.13}}, "ground_state": {"method": "r²SCAN", "program": "our DFT code", "energy_above_hull_meV_per_atom": 48, "magnetic_order": "ferrimagnetic"}, "notes_on_the_results": {"notes": ["Within 1.5 eV of the Fermi level the density of states, per eV and atom and averaged over about 0.1 eV, is highest (1.65) at the lower end of that range. Within 1.5 eV of the Fermi level it is lowest (0.35) at the Fermi level."]}, "run_times": {"this_property": ["Our DFT code, r²SCAN single point with density of states (6 atoms, 9×9×9 k-mesh, 17×17×17 k-mesh for the density of states, spin-polarised): 64 s on 4 vCPUs (AMD EPYC)."]}}